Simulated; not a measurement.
{"formula": "Ti3Co", "space_group": "Pnma", "property": "plasma frequency and Fermi velocity", "method": {"name": "r²SCAN", "program": "The DFT code and BoltzTraP2 26.3.1", "known_error": "In our tests on 28 metals, its plasma frequencies missed the measured ones by 13% in the median and were mostly too high, most of all in the magnets Fe and FeSn, at 1.7 and 2.6 times the measured."}, "notes": ["BoltzTraP2 interpolated the bands from 972 irreducible k-points. The sums over the Fermi surface are at 300 K, without spin–orbit coupling. The plasma frequency is Drude's, unscreened. All electrons are taken to have one mean free path λ, which isn't calculated. Correlations that make electrons heavier are left out.", "These are the figures of the magnetic order that is given, and can change much with that order.", "The remaining notes are on the crystal's structure and ground state.", "r²SCAN puts the magnetic metals Cr, Fe and Co too low in energy beside many of their compounds, so one that has been made can seem unstable, most of all where that element is among its competing phases."], "caution": "The crystal's structure or ground state is in some doubt; see the notes after the results.", "structure": {"cell": {"a": 5.337, "b": 8.56, "c": 5.389}, "sites": [["Ti", "4c", 0.0207, 0.25, 0.1593], ["Ti", "8d", 0.2096, 0.0516, 0.6409], ["Co", "4c", 0.3941, 0.25, 0.8931]], "relaxed_in": "r²SCAN", "starting_structure": "a calculated one, made by putting other elements into a structure from the Materials Project or the Crystallography Open Database and relaxing it with the learned potential PET-OMat"}, "values": {"plasma_frequency_eV": 2.01, "rms_fermi_velocity_1e5_m_per_s": 1.54, "resistivity_times_mean_free_path_1e-16_ohm_m2": 20.1, "lowest_plasma_frequency_eV": 1.82, "highest_plasma_frequency_eV": 2.22, "resistivity_times_mean_free_path_along_best_axis_1e-16_ohm_m2": 16.7, "resistivity_times_mean_free_path_along_worst_axis_1e-16_ohm_m2": 25.6, "spin_polarisation_of_current_percent": -3}, "ground_state": {"method": "r²SCAN", "program": "dft", "energy_above_hull_meV_per_atom": 96, "magnetic_order": "ferromagnetic", "kind_of_order_is_decided_in_this_method": false}, "notes_on_the_results": {"notes": ["The plasma frequency is 2.22 eV along c, 1.97 along a and 1.82 along b, with a root mean square of 2.01.", "The resistivity times λ is 16.7 × 10⁻¹⁶ Ω m² along c, 19.8 along a and 25.6 along b, with a harmonic mean of 20.1.", "The mean plasma frequency is 1.40 eV for the majority spin and 1.44 eV for the minority spin, which add in squares. In these sums the two spins have 0.57 and 0.43 states per eV and atom, with root-mean-square velocities of 1.42 and 1.68 × 10⁵ m/s. With one relaxation time, the current's spin polarisation is 3%, in favour of the minority spin.", "The remaining notes are on the crystal's structure and ground state.", "Another structure of this formula, one built by analogy in space group Cmcm, lies 29 meV per atom below the crystal.", "The magnetic order is undecided, since the lowest states are too close to rank with confidence. DFT often gives a metal weak moments that the real one lacks, so this one's may not be real."]}, "run_times": {"this_property": ["r²SCAN single point with band energies, 9 runs (16 atoms, 448 k-points, spin-polarised): from 22 s (bands at 64 k-points) to 2.5 min (bands at 320 k-points) on 16 vCPUs, summing to 15 min.", "BoltzTraP2, band interpolation and Boltzmann transport, 4 runs (16 atoms, 26 bands): from 4 s (64 irreducible k-points) to 12 s (972 irreducible k-points) on 4 vCPUs (AMD EPYC), summing to 28 s.", "Together these used 4.2 vCPU-hours."]}}